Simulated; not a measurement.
{"formula": "MnIn2Se2S2", "space_group": "C2", "property": "piezoelectric response", "method": {"name": "r²SCAN+rVV10, from the Berry phases and stresses of strained cells, the Born charges and the vibrations at Γ, at 0 K, with those charges from Berry phases, and with the electronic permittivity in PBEsol+U (U = 3.9 eV on Mn), in its magnetic order and averaged over that order's domains", "program": "dft", "known_error": "In our tests of r²SCAN on three crystals like wurtzite, d₃₃ was 2 to 20% from the measured one, and a soft crystal's coefficients, or those whose electrons' and atoms' parts largely cancel, can be much further off; none of those tests was on a magnet."}, "notes": ["The coefficients are the independent ones of one structural domain, in Voigt's notation, with x along a and y in the plane of a and b. e is for a held strain, and d for a free crystal. Both change sign in the inverted crystal.", "The remaining notes are on the crystal's structure and ground state.", "Without a U, the gap in r²SCAN+rVV10 of a compound with moments on an open d shell can be several times too narrow.", "r²SCAN+rVV10 can choose the wrong magnetic order, or give one to a crystal that really has none."], "caution": "Some of these results are doubtful; see the notes after them.", "structure": {"cell": {"a": 7.992, "b": 11.298, "c": 5.648, "beta": 134.29}, "sites": [["Mn", "2a", 0, 0, 0], ["In", "2a", 0, 0.5073, 0], ["In", "2b", 0, 0.2605, 0.5], ["Se", "4c", 0.2313, 0.6422, 0.5153], ["S", "4c", 0.2381, 0.8789, 0.9806]], "relaxed_in": "r²SCAN+rVV10", "starting_structure": "a calculated one from the Open Quantum Materials Database"}, "values": {"largest_longitudinal_e_C_per_m2": 0.3, "largest_longitudinal_d_pC_per_N": 5.5, "largest_shear_d_pC_per_N": 10.8, "size_of_hydrostatic_d_pC_per_N": 0.0, "largest_longitudinal_g_mV_m_per_N": 61.5, "largest_thickness_coupling_k2_percent": 1.4, "largest_shear_thickness_coupling_k2_percent": 2.6, "largest_clamped_film_e31f_C_per_m2": 0.31, "largest_harvesting_figure_GPa": 1.0, "e_C_per_m2": {"e14": 0.05, "e16": -0.21, "e21": -0.32, "e22": -0.02, "e23": 0.23, "e25": 0.03, "e34": 0.18, "e36": 0.08}, "d_pC_per_N": {"d14": 2.1, "d16": -8.5, "d21": -5.3, "d22": 0.0, "d23": 5.3, "d25": 2.4, "d34": 7.2, "d36": 3.5}, "elastic_constants_GPa": {"C11": 72.8, "C12": 30.9, "C13": 12.3, "C22": 49.5, "C23": 27.5, "C33": 54.8, "C44": 25.0, "C55": 8.5, "C66": 24.3, "C15": -0.9, "C25": -0.4, "C35": 0.6, "C46": -0.3}}, "ground_state": {"method": "r²SCAN+rVV10", "program": "dft", "energy_above_hull_meV_per_atom": 37, "magnetic_order": "antiferromagnetic"}, "notes_on_the_results": {"notes": ["Those differ slightly, which adds to the error of any difference between the runs, and can by itself fail a check.", "Perturbation theory here doesn't take r²SCAN with spin, so the electronic permittivity, on which k² and g rest in part, is PBEsol+U's. HSE06 gave no electronic permittivity. The response to a field didn't converge with the k-points of our usual mesh, and no finer one was run. So PBEsol stood in for HSE06, with a U of 3.9 eV on Mn. In our tests PBEsol+U's value was 8 to 34% above HSE06's in seven magnets, and 81% in one with a narrow gap, so it doesn't compare well with another crystal's in HSE06.", "The longitudinal e is largest in size along (x, y, z) = (0.80, 0.59, −0.10), at −0.30 C/m². Of that, +0.59 comes from the electrons with the atoms held, and −0.89 from the atoms' shifts.", "A plate's most nearly longitudinal thickness vibration has a coupling k² of up to 1.4%, with the plate's normal along (x, y, z) = (−0.79, 0.61, 0.13). Along it, the static permittivity with the cell held is 10.0, and the stiffness against stretching is 72 GPa. A shear thickness vibration's k² is up to 2.6%, with the normal along (x, y, z) = (−0.41, 0.70, 0.58). Its motion is along (x, y, z) = (0.79, −0.03, 0.61), with an e of 0.24 C/m² in size and a stiffness at zero field of 24.4 GPa. The static permittivity along that normal is 10.2.", "In a film that its substrate holds in the plane, the transverse coefficient e₃₁,f, which is the charge on its faces for a stretch in the plane, is up to 0.31 C/m² in size, with the film's normal along b. With that normal, e₃₁,f is −0.31 C/m² for a stretch along (x, y, z) = (1.00, 0.00, −0.05), against +0.24 for one across that. Of the −0.31, +0.57 comes from the electrons with the atoms held, and −0.88 from the atoms' shifts. The harvesting figure e₃₁,f²/ε is up to 1.0 GPa, with the normal along b, where the film's relative permittivity is 10.6.", "In size, the largest longitudinal d is 5.5 pC/N, along (x, y, z) = (−0.81, 0.58, 0.12). The largest voltage coefficient g of a plate with electrodes on its faces, which is d over the free crystal's permittivity, both along its normal, is 61.5 mV m/N, along (x, y, z) = (−0.82, 0.56, 0.12). The largest shear coefficient of any cut is 10.8 pC/N in size, with the field along b, and the shear in the plane normal to the field. The hydrostatic coefficient, which is the polarisation that an equal pressure on all sides gives, is 0.0 pC/N in size. For a field along the polar axis, in whichever sense gives the larger result, the least of the three principal strain coefficients is −5.4 pC/N.", "For comparison, the crystal was relaxed again and calculated wholly in PBEsol, with a U of 3.9 eV on Mn, without dispersion forces. Its volume there is 0.2% larger. Its gap on the k-mesh is then 1.34 eV. That gives a largest longitudinal e of 0.29 C/m² and d of 6.0 pC/N. That relaxation, and any run in PBEsol with phonons or Berry phases, count in this record's times, but not in its values."]}, "run_times": {"this_property": ["r²SCAN+rVV10 finite-difference Γ-point phonons with their ground state (14 atoms, 60 k-points, spin-polarised): 11 min on 16 vCPUs (AMD EPYC).", "r²SCAN+rVV10 single point with Berry-phase polarisation, 56 runs (14 atoms, spin-polarised): from 17 s (75 k-points) to 42 s (120 k-points) on 16 vCPUs (AMD EPYC), summing to 27 min.", "HSE06 single point (14 atoms, 12 k-points, spin-polarised): 32 s on 16 vCPUs (AMD EPYC).", "HSE06 DFPT permittivity and Born charges with their ground state (14 atoms, 12 k-points, spin-polarised): 24 min on 32 vCPUs (AMD EPYC).", "PBEsol+U single point (14 atoms, 32 k-points, spin-polarised): 25 s on 4 vCPUs (AMD EPYC).", "PBEsol+U single point, 2 runs (14 atoms, 120 k-points, spin-polarised): 22 to 23 s each on 16 vCPUs (AMD EPYC).", "PBEsol+U single point with band energies, 4 runs (14 atoms, 120 k-points, spin-polarised): from 23 s (bands at 15 k-points) to 46 s (bands at 110 k-points) on 16 vCPUs (AMD EPYC), summing to 2.2 min.", "PBEsol+U DFPT permittivity and Born charges with their ground state (14 atoms, 12 k-points, spin-polarised): 91 s on 16 vCPUs (AMD EPYC).", "PBEsol+U DFPT permittivity and Born charges with their ground state (14 atoms, 72 k-points, further k-points of its own for the field's response, spin-polarised): 3.0 min on 16 vCPUs (AMD EPYC).", "PBEsol+U relaxation (14 atoms, 32 k-points, spin-polarised, 6 steps): 17 s on 16 vCPUs (AMD EPYC).", "PBEsol+U DFPT Γ-point phonons, permittivity and Born charges with their ground state (14 atoms, 72 k-points, 126-point k-mesh for the density and further k-points of its own for the field's response, spin-polarised): 4.5 min on 16 vCPUs (AMD EPYC).", "PBEsol+U single point with Berry-phase polarisation, 13 runs (14 atoms, 120 k-points, spin-polarised): 21 to 27 s each on 16 vCPUs (AMD EPYC), summing to 4.9 min.", "Together these used 28 vCPU-hours."]}}